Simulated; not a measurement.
{"material": "amorphous SiO₂/largely crystalline HfO₂ with an oxide layer of 50% Ge and 50% Lu", "family": "dipole layers between amorphous silica and largely crystalline hafnia", "design": {"dopant": "Ge", "codopant": "Lu", "share": 50}, "added_cations_1e14_per_cm2": {"Ge": 3.63, "Lu": 3.63}, "method": "Learned potentials made this structure. NEP89 quenched the two films, and PET-MAD relaxed them, and then, with every mass set to 25 u, melted the middle of the stack at 5000 K, held it at 3200 K for 4.5 ps, cooled it to 1400 K in 9 ps and then to 100 K, and relaxed it. r²SCAN at 500 eV (PAW, Γ point, dipole correction) then relaxed it for up to 12 steps, towards 0.12 eV/Å. Atoms tagged 0 stayed where the potentials put them, and those tagged 2 moved as one body. The undoped stacks' and crystalline oxides' values were calculated beforehand in the DFT code, with the same PAW files. A threshold shift is the vacuum step of a blank, which is the same stack with a layer of HfO₂, less this stack's.", "check_against_measurements": "This method missed its check: for six elements, differences between mean shifts were 0.32 V off, where 0.25 was allowed and predicting no change gives 0.44. That supports a large change's direction, and not its size. The other quantities are unchecked. No measured shift was compared for Ge. No measured shift was compared for Lu.", "limits": "There is no silicon channel, gate metal or fixed charge, and the layer was put at the interface by hand. The potentials have no explicit long-range electrostatics. PET-MAD's energies favour large dipoles more than r²SCAN's do, so it probably exaggerates differences between layers. The slab's free faces can set its gap. The melt's height is fixed by an assumed volume for each oxide, which the added thickness mostly repeats.", "note": "This is one small glass. Its step scatters from glass to glass by 0.6 to 1.2 V, depending on the layer, so only the mean of many is a prediction. A state's shares are as the DFT code divides it among the atoms, and another division would give other shares.", "zero_of_the_shifts": "The blank only adds HfO₂ to HfO₂, which should shift nothing, yet its vacuum step lies 0.26 ± 0.05 V from that of the stack with no layer, for an unknown cause. So the zero of these shifts is unsure by about that much, and those from the blank were mostly more negative than the measured ones. This layer's mean shift is negative from the blank and positive from the stack with no layer, so the calculation doesn't show which way it moves a threshold.", "threshold_shift_of_all_cells_V": {"mean": -0.124, "standard_error": 0.075, "cells": 124, "mean_from_the_stack_with_no_layer": 0.142}, "r2SCAN": {"vacuum_step_hafnia_less_silica_eV": -0.927, "slab_gap_eV": 3.653, "highest_filled_state_shares": {"Si": 0.01, "O": 0.88, "Hf": 0.03, "Lu": 0.08, "Ge": 0.0}, "lowest_empty_state_shares": {"Si": 0.0, "O": 0.54, "Hf": 0.1, "Lu": 0.02, "Ge": 0.34}, "threshold_shift_V": -0.925, "largest_force_left_eV_per_angstrom": 0.081, "dopants": {"Ge": {"effective_coordination_number": 3.91, "oxygen_bond_angstrom": 1.764, "share_of_its_oxygens_on_Si": 0.08, "share_of_its_oxygens_on_Hf": 0.62}, "Lu": {"effective_coordination_number": 5.11, "oxygen_bond_angstrom": 2.185, "share_of_its_oxygens_on_Si": 0.32, "share_of_its_oxygens_on_Hf": 0.58}}, "Si_O_Si_bridges": 45, "oxygens_on_one_Si": 6, "O_O_bonds": 0}, "structure_from_the_learned_potentials": {"cell_angstrom": [10.5, 10.5, 29.0], "elements": "Si Si Si O O O O O Si O O O O O O O O O Si O Si O O O Si O O O O O Si O Si O O Si Si O Si Si Si O O O Si O O O Si O O Si O Si Si O O O O O O O O Si O O O Si Si O Si Si Hf O O Hf Hf O Hf O O O O O O Hf O Hf O Hf Hf O O Hf Hf O O O O Hf O O Hf O O O O Hf Hf Hf O Hf O O O O O Hf O O O O O Hf O Hf Hf O Hf O O O Hf O Hf O O O O O Hf O O O Lu Ge O Lu Lu O Ge O O O O O O Lu O O Ge Ge O O O O", "tags": "1010001100100101101101001010101101011000111101100110110100011001010110001221222122211212222212121222111211211122111121211121212211112222212111211111111111111111111111", "positions_angstrom": [[4.731, 8.22, 11.402], [5.356, 6.507, 5.815], [5.524, 1.619, 9.097], [4.18, 5.397, 5.654], [1.628, 4.806, 5.582], [1.114, 8.47, 7.749], [4.949, 2.507, 10.259], [6.449, 6.877, 14.827], [8.049, 5.33, 6.027], [6.78, 2.412, 8.479], [9.412, 1.284, 12.881], [6.089, 2.103, 5.963], [2.906, 4.525, 7.878], [3.37, 3.074, 12.187], [0.042, 10.028, 5.95], [8.517, 2.916, 11.137], [4.881, 7.104, 12.559], [6.75, 5.894, 5.221], [2.894, 5.576, 9.128], [5.755, 9.361, 11.936], [1.043, 8.726, 6.157], [5.256, 7.878, 9.885], [2.514, 9.02, 5.597], [9.442, 9.755, 8.283], [0.857, 2.044, 9.347], [4.476, 9.098, 7.501], [3.174, 8.712, 11.367], [7.927, 3.803, 6.535], [1.108, 9.982, 12.565], [8.487, 1.21, 6.732], [9.37, 4.022, 10.348], [0.39, 1.241, 10.714], [0.017, 8.71, 8.907], [10.064, 4.941, 11.514], [3.513, 2.834, 5.941], [0.478, 0.953, 12.328], [8.241, 1.449, 11.774], [0.571, 7.324, 5.496], [4.574, 1.642, 6.314], [4.758, 7.742, 8.335], [3.566, 3.221, 10.642], [10.463, 3.387, 9.383], [5.892, 0.184, 9.727], [6.667, 1.341, 12.174], [0.358, 5.767, 5.935], [2.386, 2.484, 9.676], [0.882, 9.202, 10.149], [5.62, 6.753, 7.397], [9.351, 6.058, 8.461], [1.578, 5.774, 10.118], [8.567, 5.037, 9.438], [4.083, 9.208, 5.92], [3.833, 4.787, 10.182], [0.99, 5.813, 11.648], [9.804, 0.37, 7.154], [9.712, 7.371, 9.316], [4.896, 7.964, 5.196], [0.142, 5.61, 7.556], [4.504, 1.344, 7.919], [8.185, 0.035, 10.924], [2.878, 9.281, 19.712], [0.369, 1.413, 7.859], [4.37, 0.25, 5.496], [4.953, 7.3, 14.201], [9.456, 5.36, 5.2], [0.945, 7.387, 12.043], [3.315, 7.041, 8.501], [1.563, 8.798, 11.544], [6.539, 0.012, 11.186], [8.207, 6.273, 7.347], [3.06, 4.377, 6.255], [7.349, 2.369, 6.943], [8.226, 9.169, 19.969], [9.891, 5.251, 23.748], [6.394, 8.057, 23.804], [8.145, 2.136, 19.31], [1.144, 9.209, 23.373], [9.893, 0.0, 23.749], [8.141, 3.958, 23.377], [4.374, 8.791, 17.532], [1.143, 7.739, 21.982], [1.141, 5.214, 21.79], [2.891, 5.251, 23.744], [0.164, 7.113, 15.283], [8.398, 0.009, 18.453], [2.893, 1.375, 22.274], [9.351, 3.908, 19.327], [8.144, 9.208, 23.377], [6.389, 2.808, 23.804], [6.392, 1.372, 22.279], [1.142, 3.959, 23.372], [8.14, 2.487, 21.991], [6.79, 3.892, 19.498], [2.893, 6.625, 22.274], [8.167, 5.544, 19.737], [4.651, 10.464, 21.791], [6.177, 9.077, 19.451], [2.893, 8.061, 23.799], [4.648, 5.215, 21.792], [4.643, 3.958, 23.374], [1.176, 3.664, 18.137], [4.426, 3.601, 17.985], [1.072, 10.313, 19.712], [8.143, 7.738, 21.988], [2.929, 3.801, 15.542], [8.249, 4.604, 13.789], [8.142, 5.211, 21.794], [2.823, 7.764, 18.207], [1.167, 5.152, 19.64], [4.326, 4.9, 16.44], [4.645, 7.739, 21.986], [9.89, 1.372, 22.277], [8.472, 8.295, 16.603], [9.854, 1.288, 20.194], [2.945, 3.996, 19.938], [8.086, 7.428, 18.921], [8.142, 10.462, 21.794], [4.629, 10.407, 15.945], [6.392, 5.249, 23.751], [4.208, 0.913, 17.867], [2.588, 6.574, 19.888], [10.372, 5.924, 17.845], [1.141, 10.464, 21.79], [9.866, 3.894, 17.236], [9.896, 8.06, 23.8], [4.663, 10.392, 19.55], [4.646, 9.209, 23.375], [1.14, 2.488, 21.983], [2.828, 2.478, 18.524], [1.146, 2.054, 13.258], [6.403, 1.211, 20.119], [10.003, 6.24, 20.307], [6.394, 6.622, 22.278], [4.643, 2.489, 21.985], [9.892, 6.623, 22.276], [6.393, 10.499, 23.753], [2.894, 0.001, 23.743], [6.701, 10.072, 16.4], [2.89, 2.811, 23.798], [9.94, 0.097, 15.959], [4.972, 4.807, 19.633], [2.876, 1.268, 20.148], [9.893, 2.81, 23.801], [10.168, 8.996, 19.973], [10.106, 3.693, 13.479], [8.424, 10.102, 16.733], [4.656, 8.791, 14.708], [6.348, 7.885, 17.636], [3.146, 2.313, 14.096], [2.587, 6.136, 17.077], [1.116, 10.428, 16.594], [3.888, 6.244, 14.806], [2.451, 0.305, 15.56], [0.156, 4.083, 15.418], [5.097, 6.129, 18.012], [8.344, 5.56, 16.471], [4.819, 1.321, 14.733], [1.722, 5.688, 15.096], [1.244, 1.019, 18.003], [1.417, 5.063, 13.013], [9.603, 6.932, 16.594], [7.268, 5.278, 15.0], [5.993, 4.296, 15.588], [8.556, 2.415, 17.374], [1.252, 8.938, 17.577], [6.306, 6.278, 20.28]]}, "structure_after_r2SCAN": {"cell_angstrom": [10.5, 10.5, 29.0], "elements": "Si Si Si O O O O O Si O O O O O O O O O Si O Si O O O Si O O O O O Si O Si O O Si Si O Si Si Si O O O Si O O O Si O O Si O Si Si O O O O O O O O Si O O O Si Si O Si Si Hf O O Hf Hf O Hf O O O O O O Hf O Hf O Hf Hf O O Hf Hf O O O O Hf O O Hf O O O O Hf Hf Hf O Hf O O O O O Hf O O O O O Hf O Hf Hf O Hf O O O Hf O Hf O O O O O Hf O O O Lu Ge O Lu Lu O Ge O O O O O O Lu O O Ge Ge O O O O", "tags": "1010001100100101101101001010101101011000111101100110110100011001010110001221222122211212222212121222111211211122111121211121212211112222212111211111111111111111111111", "positions_angstrom": [[4.801, 8.183, 11.398], [5.356, 6.507, 5.815], [5.531, 1.614, 9.096], [4.18, 5.397, 5.654], [1.628, 4.806, 5.582], [1.114, 8.47, 7.749], [4.966, 2.514, 10.247], [6.713, 6.775, 14.721], [8.049, 5.33, 6.027], [6.78, 2.412, 8.479], [9.481, 1.252, 12.867], [6.089, 2.103, 5.963], [2.906, 4.525, 7.878], [3.418, 2.988, 12.197], [0.042, 10.028, 5.95], [8.558, 2.893, 11.125], [5.046, 7.045, 12.51], [6.75, 5.894, 5.221], [2.905, 5.569, 9.128], [5.796, 9.355, 11.918], [1.043, 8.726, 6.157], [5.29, 7.868, 9.866], [2.514, 9.02, 5.597], [9.442, 9.755, 8.283], [0.878, 2.033, 9.348], [4.476, 9.098, 7.501], [3.226, 8.641, 11.393], [7.927, 3.803, 6.535], [1.154, 9.922, 12.55], [8.487, 1.21, 6.732], [9.399, 4.018, 10.361], [0.435, 1.208, 10.709], [0.017, 8.71, 8.907], [10.124, 4.919, 11.517], [3.513, 2.834, 5.941], [0.534, 0.891, 12.317], [8.296, 1.435, 11.775], [0.571, 7.324, 5.496], [4.574, 1.642, 6.314], [4.758, 7.742, 8.335], [3.582, 3.206, 10.656], [10.486, 3.374, 9.392], [5.916, 0.188, 9.729], [6.722, 1.33, 12.17], [0.358, 5.767, 5.935], [2.404, 2.485, 9.675], [0.925, 9.166, 10.136], [5.62, 6.753, 7.397], [9.351, 6.058, 8.461], [1.575, 5.776, 10.08], [8.596, 5.034, 9.452], [4.083, 9.208, 5.92], [3.821, 4.781, 10.208], [1.04, 5.794, 11.626], [9.804, 0.37, 7.154], [9.701, 7.377, 9.308], [4.896, 7.964, 5.196], [0.142, 5.61, 7.556], [4.504, 1.344, 7.919], [8.229, 0.026, 10.909], [3.113, 9.207, 19.637], [0.369, 1.413, 7.859], [4.37, 0.25, 5.496], [5.198, 7.187, 14.153], [9.456, 5.36, 5.2], [0.963, 7.357, 12.029], [3.315, 7.041, 8.501], [1.61, 8.746, 11.527], [6.587, 0.008, 11.178], [8.207, 6.273, 7.347], [3.06, 4.377, 6.255], [7.349, 2.369, 6.943], [8.492, 9.104, 19.929], [10.149, 5.167, 23.701], [6.653, 7.974, 23.756], [8.398, 2.062, 19.248], [1.403, 9.125, 23.326], [10.151, -0.083, 23.702], [8.4, 3.875, 23.33], [4.627, 8.691, 17.494], [1.401, 7.656, 21.935], [1.4, 5.131, 21.743], [3.15, 5.168, 23.697], [0.424, 6.975, 15.202], [8.662, -0.099, 18.38], [3.151, 1.292, 22.227], [9.592, 3.827, 19.263], [8.403, 9.124, 23.33], [6.648, 2.725, 23.757], [6.65, 1.288, 22.232], [1.401, 3.876, 23.325], [8.399, 2.404, 21.944], [7.049, 3.805, 19.469], [3.152, 6.542, 22.227], [8.427, 5.466, 19.693], [4.91, 10.381, 21.744], [6.43, 8.99, 19.424], [3.152, 7.978, 23.752], [4.906, 5.132, 21.745], [4.902, 3.875, 23.327], [1.426, 3.565, 18.109], [4.703, 3.498, 17.966], [1.314, 10.242, 19.678], [8.402, 7.654, 21.941], [3.185, 3.659, 15.552], [8.454, 4.499, 13.755], [8.4, 5.128, 21.747], [3.061, 7.69, 18.149], [1.434, 5.071, 19.592], [4.597, 4.786, 16.42], [4.904, 7.656, 21.939], [10.149, 1.289, 22.23], [8.743, 8.196, 16.543], [10.104, 1.201, 20.136], [3.206, 3.915, 19.892], [8.361, 7.36, 18.888], [8.4, 10.379, 21.747], [4.907, 10.307, 15.902], [6.65, 5.166, 23.704], [4.466, 0.817, 17.81], [2.844, 6.497, 19.832], [10.659, 5.841, 17.788], [1.4, 10.381, 21.743], [10.13, 3.809, 17.194], [10.154, 7.977, 23.753], [4.917, 10.305, 19.505], [4.905, 9.125, 23.328], [1.399, 2.404, 21.936], [3.086, 2.398, 18.476], [1.255, 1.946, 13.257], [6.664, 1.118, 20.064], [10.261, 6.142, 20.258], [6.652, 6.539, 22.231], [4.902, 2.406, 21.938], [10.15, 6.54, 22.229], [6.652, 10.415, 23.706], [3.152, -0.082, 23.696], [6.951, 9.964, 16.352], [3.149, 2.728, 23.751], [10.186, 0.008, 15.893], [5.239, 4.721, 19.594], [3.134, 1.196, 20.098], [10.152, 2.727, 23.754], [10.434, 8.911, 19.95], [10.318, 3.638, 13.46], [8.677, 9.994, 16.664], [4.896, 8.665, 14.687], [6.612, 7.786, 17.624], [3.285, 2.141, 14.11], [2.867, 6.046, 17.022], [1.355, 10.323, 16.531], [4.166, 6.096, 14.75], [2.684, 0.2, 15.488], [0.428, 3.986, 15.383], [5.396, 6.015, 17.953], [8.606, 5.482, 16.431], [5.031, 1.206, 14.664], [1.997, 5.559, 15.057], [1.512, 0.908, 17.936], [1.562, 5.031, 12.944], [9.885, 6.842, 16.539], [7.51, 5.19, 14.977], [6.271, 4.185, 15.59], [8.822, 2.329, 17.32], [1.482, 8.809, 17.465], [6.564, 6.204, 20.228]]}, "run_times": ["melt and quench of 2 cells with the learned potential PET-MAD, 64 runs (166 atoms): 2,081 to 5,269 s each on 4 vCPUs (AMD EPYC, Intel Xeon).", "r²SCAN relaxation, 128 runs (166 atoms): 111 to 739 s each on 16 vCPUs (AMD EPYC, Intel Xeon).", "HSE06 single point, 4 runs (166 atoms): 415 to 2,049 s each on 16 vCPUs (AMD EPYC, Intel Xeon)."]}